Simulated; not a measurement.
{"material": "amorphous Nb₀.₆Si₀.₄O₂.₃ on monolayer MoTe₂", "family": "amorphous insulators on monolayer channels", "design": {"channel": "MoTe2", "host": "Nb", "guest": "Si", "share": 0.4, "nitrogen": 0}, "what": "one periodic stack of amorphous Nb₀.₆Si₀.₄O₂.₃ and monolayer MoTe₂, with two interfaces", "formula": "Mo12Nb26H8O103Si17Te24", "method": "A stack is periodic, with one perfect trigonal prismatic sheet of 12 formula units between the two faces of a film of the insulator. The film was melted and quenched alone by the learned potential PET-MAD, with every mass set to 25 u, and four hydrogens on each face, which extra anions balance (two H₂O in an oxide). Restraints kept it within 21 Å, the anions apart, and each hydrogen on an anion near its face. That potential, with D3's dispersion, laid the sheet on the film and set the stack's height. Then r²SCAN+rVV10 relaxed its atoms for up to about eight steps at Γ, and r²SCAN at one other k-point lined up the sheet and the film's middle by the potentials at their atoms. The insulator's edges are medians over 6 cells of the glass alone, which PET-MAD quenched and r²SCAN relaxed. They are from PBE0 with 1/ε∞ of exact exchange, in one snapshot of PET-MAD's zero-point and 300 K vibrations. The sheet is cut from the 2H crystal, as r²SCAN+rVV10 relaxes that. Its edges are the free sheet's in HSE06, each moved as spin–orbit coupling moves r²SCAN's. The code is our DFT code, but for the crystal, the spin–orbit shifts and the glass's ε∞, which are VASP's. VASP is version 6.6.1, in our patched build r9 for the channel, and our patched build r10 for the permittivity. Stacks and cells of the glass are tested by their structures, with limits of our own, and those that fail are left out of the means. A stack fails if its film flew apart in the melt, if its film is polarised, if it holds a molecule of N₂, or if it partly crystallised. A cell of the glass fails for either of the last two reasons, and also counts as partly crystallised if neighbouring cations' bond-order vectors q₆ overlap by over 0.5 on average. One with a bond between two anions is also run in r²SCAN on 2×2×2 k-points, and fails unless it has a gap of at least 0.5 eV there. Any that fail several tests are counted under only one. The method's own check against measurements was made without these tests. A film counts as polarised if its ions' formal charges, such as −2 for O, add up to a dipole of over 15 e Å, or if its potential varies by over 1 eV with depth. That potential is r²SCAN's at the atoms, less the bulk glass's, averaged over each of six layers 3 Å deep, and without the part that the two surfaces share in the median of this design's films. In 1 of the 6 cells of the glass that count, the relaxation stopped with a force of over 0.1 eV/Å left. The largest is 0.11 eV/Å. In 5 of the 6 cells of the glass that count, the conduction edge passes over a different number of empty levels in the snapshot than at rest, so its shift with the vibrations is partly a change of level. PET-MAD gives forces in two ways, as the gradient of its energy and by a quicker direct prediction, which needn't agree with it. The glass alone was quenched with the gradient. The stacks, and the glasses in the method's own check against measurements, were quenched with the direct forces.", "check_against_measurements": {"summary": "This method failed its check, against 20 barriers for holes by photoemission on MoS₂ and WS₂ of one or more layers. A change of insulator was 1.31 eV off (root mean square), where 0.5 was allowed and predicting no change gives 1.28. The values were 1.0 eV off, and the worst, one each of TiO₂ and ZnO, 2.5 eV. Three changes of channel on silica were 0.95 eV off, against 0.57. Six conduction edges by internal photoemission were from 0.4 eV too low to 1.4 eV too high. These figures are from before hydrogen was tethered to the anions in the melt. The channel's gap, which the barrier for electrons subtracts, is unchecked, as are the density, the permittivity and the bonds.", "properties": {}}, "caveats": ["A stack has a gap if r²SCAN gives it over 0.3 eV at its one k-point. The others are averaged in, and the mean is unsound if they are the majority.", "By our own rule, a cell is partly crystallised if its cations' strongest Bragg peak is over half a perfect crystal's. Glassy ones have 0.15 to 0.4 of it, and some lie between.", "The hybrid's gaps of these glasses can miss those of real films by about 2 eV either way. Silica's is 9.9 eV against a measured 8.9 (Afanas'ev and Stesmans, 2000).", "The quick quench leaves defects in some films, such as molecules of water, or silicon with under four anions."], "caution": "Some of these results are doubtful; see the notes after them.", "this_stack": {"electron_barrier_ev": null, "hole_barrier_ev": null, "r2scan_gap_at_one_k_point_ev": 0.103}, "mean_of_all_stacks": {"electron_barrier_ev": null, "hole_barrier_ev": null, "percent_with_a_gap": 46.667}, "stacks_in_the_mean": "15 of 16", "partly_crystallised": false, "strongest_bragg_peak_of_the_cations": 0.174, "closest_pair_across_without_hydrogen": {"atoms": "Te–O", "angstrom": 2.78}, "hydrogens_on_no_anion": 0, "oxygens_with_two_or_more_hydrogens": 1, "silicons_with_under_four_anions": 0, "quench_ps": 13.8, "structure_from_learned_potential": {"lattice_angstrom": [[12.271, 0.0, 0.0], [-6.135, 10.627, 0.0], [0.0, 0.0, 26.09]], "sites_fractional": [["Mo", 0.157, 0.6622, 0.0685], ["Te", 0.8235, 0.326, 0.9999], ["Te", 0.8224, 0.3272, 0.1374], ["Mo", 0.3232, 0.9946, 0.0678], ["Te", 0.9887, 0.6607, 0.0006], ["Te", 0.989, 0.6607, 0.1372], ["Mo", 0.1567, 0.1615, 0.0681], ["Te", 0.8234, 0.8274, 0.9986], ["Te", 0.8203, 0.8259, 0.1366], ["Mo", 0.3226, 0.4943, 0.0672], ["Te", 0.9903, 0.1621, 0.9992], ["Te", 0.9893, 0.1598, 0.1369], ["Mo", 0.4882, 0.8291, 0.0658], ["Te", 0.1559, 0.4948, 0.9998], ["Te", 0.1576, 0.4952, 0.137], ["Mo", 0.4895, 0.3269, 0.0675], ["Te", 0.1559, 0.9942, 0.9991], ["Te", 0.1566, 0.9947, 0.1368], ["Mo", 0.6556, 0.6604, 0.067], ["Te", 0.3226, 0.327, 0.9986], ["Te", 0.324, 0.3288, 0.1367], ["Mo", 0.823, 0.9941, 0.0676], ["Te", 0.4888, 0.6601, 0.9977], ["Te", 0.4877, 0.6636, 0.1339], ["Mo", 0.6561, 0.1608, 0.0682], ["Te", 0.32, 0.8272, 0.9976], ["Te", 0.3244, 0.8288, 0.1366], ["Mo", 0.8225, 0.4928, 0.0682], ["Te", 0.4901, 0.1606, 0.9986], ["Te", 0.4895, 0.1615, 0.1371], ["Mo", 0.9891, 0.8282, 0.0684], ["Te", 0.6567, 0.493, 0.9987], ["Te", 0.6557, 0.4931, 0.1357], ["Mo", 0.9899, 0.3276, 0.0688], ["Te", 0.6576, 0.996, 0.9981], ["Te", 0.655, 0.9928, 0.1361], ["O", 0.1441, 0.4127, 0.4543], ["O", 0.1697, 0.1493, 0.7812], ["O", 0.5314, 0.2191, 0.3226], ["O", 0.4981, 0.514, 0.3663], ["O", 0.6588, 0.4399, 0.3745], ["O", 0.109, 0.745, 0.7666], ["Nb", 0.517, 0.3244, 0.8245], ["O", 0.7824, 0.8692, 0.5454], ["O", 0.899, 0.6451, 0.8274], ["O", 0.1541, 0.333, 0.8345], ["O", 0.3393, 0.9912, 0.3586], ["Nb", 0.082, 0.3167, 0.5136], ["O", 0.0416, 0.4326, 0.8904], ["O", 0.9762, 0.9711, 0.4758], ["O", 0.2272, 0.046, 0.6932], ["Si", 0.3578, 0.4963, 0.7146], ["Nb", 0.2042, 0.6747, 0.7586], ["O", 0.6518, 0.8455, 0.6329], ["Si", 0.8055, 0.5544, 0.5434], ["O", 0.2524, 0.6303, 0.3762], ["O", 0.9391, 0.0696, 0.7449], ["O", 0.8856, 0.5197, 0.5833], ["O", 0.7295, 0.6709, 0.4101], ["O", 0.2529, 0.3693, 0.7413], ["O", 0.7035, 0.2145, 0.6007], ["O", 0.9541, 0.3545, 0.5434], ["O", 0.9799, 0.8178, 0.2946], ["O", 0.7744, 0.7071, 0.7428], ["O", 0.5468, 0.7321, 0.295], ["O", 0.401, 0.2581, 0.5041], ["O", 0.611, 0.6274, 0.2148], ["Nb", 0.3202, 0.7949, 0.6347], ["O", 0.3243, 0.7742, 0.7029], ["O", 0.572, 0.088, 0.3902], ["O", 0.7485, 0.3122, 0.7027], ["O", 0.3006, 0.2335, 0.3152], ["Si", 0.8574, 0.1368, 0.7353], ["Si", 0.624, 0.3687, 0.3166], ["O", 0.4652, 0.4579, 0.6048], ["O", 0.1747, 0.7667, 0.423], ["O", 0.1839, 0.4682, 0.568], ["Nb", 0.9564, 0.5253, 0.8628], ["O", 0.487, 0.4938, 0.706], ["O", 0.3265, 0.7538, 0.8112], ["Nb", 0.6129, 0.8256, 0.5653], ["O", 0.2949, 0.1865, 0.6072], ["O", 0.3181, 0.5199, 0.6582], ["Nb", 0.5658, 0.0586, 0.5746], ["Si", 0.7446, 0.9572, 0.3994], ["O", 0.9404, 0.1765, 0.484], ["O", 0.0334, 0.8855, 0.3906], ["O", 0.0402, 0.819, 0.4872], ["O", 0.2611, 0.9073, 0.6221], ["O", 0.7601, 0.0715, 0.5562], ["O", 0.7926, 0.1053, 0.3866], ["O", 0.8319, 0.474, 0.9064], ["O", 0.5692, 0.3148, 0.7569], ["O", 0.1503, 0.7647, 0.3092], ["Nb", 0.4916, 0.4248, 0.5245], ["Si", 0.076, 0.9396, 0.4468], ["O", 0.8186, 0.1216, 0.6734], ["O", 0.5366, 0.9137, 0.5332], ["O", 0.8556, 0.5634, 0.4854], ["O", 0.8005, 0.9174, 0.8284], ["O", 0.4452, 0.1001, 0.569], ["O", 0.6034, 0.8695, 0.3783], ["Nb", 0.0333, 0.6524, 0.4629], ["Si", 0.3341, 0.1971, 0.4484], ["O", 0.9035, 0.9019, 0.6734], ["Si", 0.6937, 0.922, 0.7929], ["O", 0.9949, 0.1958, 0.5878], ["O", 0.0926, 0.6837, 0.888], ["O", 0.5636, 0.8555, 0.8258], ["O", 0.4439, 0.1934, 0.4164], ["O", 0.4942, 0.9527, 0.6298], ["O", 0.8924, 0.5732, 0.7179], ["O", 0.4966, 0.166, 0.6775], ["O", 0.9136, 0.634, 0.3768], ["Nb", 0.2647, 0.8099, 0.3564], ["Si", 0.4673, 0.1207, 0.3699], ["O", 0.5507, 0.6301, 0.8391], ["O", 0.4084, 0.8289, 0.3208], ["Nb", 0.8572, 0.2171, 0.6137], ["Nb", 0.9274, 0.8651, 0.5355], ["O", 0.161, 0.6526, 0.6193], ["Nb", 0.3609, 0.547, 0.5857], ["O", 0.7405, 0.956, 0.4624], ["Nb", 0.9205, 0.7029, 0.7626], ["Nb", 0.4345, 0.6822, 0.8221], ["O", 0.6161, 0.4046, 0.661], ["O", 0.3799, 0.609, 0.7549], ["O", 0.6757, 0.6423, 0.6461], ["O", 0.8532, 0.6999, 0.559], ["O", 0.6655, 0.845, 0.7388], ["O", 0.1036, 0.1584, 0.6673], ["O", 0.7137, 0.1543, 0.4733], ["O", 0.7802, 0.3145, 0.3972], ["O", 0.3602, 0.4608, 0.5225], ["Si", 0.612, 0.5295, 0.4028], ["O", 0.088, 0.5373, 0.7143], ["Si", 0.5648, 0.5002, 0.6542], ["Si", 0.2338, 0.2967, 0.7956], ["O", 0.9575, 0.3821, 0.6409], ["Si", 0.5495, 0.8526, 0.3202], ["O", 0.5598, 0.4858, 0.4604], ["O", 0.8756, 0.4282, 0.8003], ["O", 0.2157, 0.0562, 0.4545], ["O", 0.5411, 0.6576, 0.5501], ["Nb", 0.3227, 0.361, 0.3496], ["O", 0.4888, 0.1952, 0.8596], ["Nb", 0.575, 0.5968, 0.2791], ["O", 0.1257, 0.5317, 0.8074], ["Si", 0.612, 0.2997, 0.6999], ["O", 0.1691, 0.3656, 0.3513], ["O", 0.6564, 0.4652, 0.5506], ["Si", 0.714, 0.1681, 0.4105], ["O", 0.8325, 0.9086, 0.3739], ["O", 0.6436, 0.9806, 0.2889], ["O", 0.1715, 0.2355, 0.5325], ["O", 0.0936, 0.6176, 0.52], ["Nb", 0.8613, 0.7708, 0.3623], ["O", 0.3994, 0.7182, 0.5922], ["O", 0.9404, 0.2843, 0.7446], ["Nb", 0.0719, 0.0405, 0.7274], ["O", 0.0474, 0.972, 0.5831], ["Si", 0.1588, 0.4625, 0.8528], ["Nb", 0.9163, 0.4254, 0.7318], ["O", 0.0074, 0.4596, 0.3323], ["O", 0.5716, 0.432, 0.2788], ["O", 0.7463, 0.685, 0.3092], ["Nb", 0.3427, 0.0825, 0.6414], ["O", 0.3061, 0.5626, 0.8691], ["O", 0.3775, 0.4785, 0.2822], ["O", 0.6362, 0.4713, 0.8603], ["Nb", 0.7429, 0.7941, 0.6878], ["O", 0.369, 0.3384, 0.8213], ["Nb", 0.1274, 0.4745, 0.3861], ["O", 0.3012, 0.2931, 0.4193], ["O", 0.019, 0.8884, 0.7581], ["O", 0.7686, 0.4077, 0.3012], ["Nb", 0.1208, 0.1443, 0.5985], ["O", 0.0018, 0.5058, 0.4245], ["Nb", 0.8728, 0.4678, 0.3608], ["Nb", 0.0319, 0.5086, 0.5852], ["O", 0.7392, 0.066, 0.7747], ["Si", 0.7912, 0.087, 0.4947], ["H", 0.6297, 0.9812, 0.2526], ["H", 0.9318, 0.7687, 0.2656], ["H", 0.3403, 0.4274, 0.2522], ["H", 0.0547, 0.8041, 0.299], ["H", 0.5942, 0.585, 0.8495], ["H", 0.7081, 0.4793, 0.8806], ["H", 0.1358, 0.7576, 0.8668], ["H", 0.7678, 0.8413, 0.8482]]}, "structure_after_r2scan": {"lattice_angstrom": [[12.271, 0.0, 0.0], [-6.135, 10.627, 0.0], [0.0, 0.0, 26.09]], "sites_fractional": [["Mo", 0.1516, 0.6666, 0.0703], ["Te", 0.8166, 0.3276, 0.0008], ["Te", 0.8163, 0.3297, 0.1397], ["Mo", 0.3159, 0.9963, 0.0696], ["Te", 0.9831, 0.6652, 0.0023], ["Te", 0.9823, 0.6636, 0.1389], ["Mo", 0.1504, 0.1651, 0.07], ["Te", 0.8164, 0.8307, 0.0002], ["Te", 0.8135, 0.8285, 0.1392], ["Mo", 0.3158, 0.4964, 0.0689], ["Te", 0.9833, 0.1642, 0.001], ["Te", 0.9827, 0.1629, 0.139], ["Mo", 0.4804, 0.833, 0.0679], ["Te", 0.1492, 0.4982, 0.0018], ["Te", 0.1505, 0.4977, 0.1387], ["Mo", 0.4814, 0.329, 0.0691], ["Te", 0.1486, 0.9973, 0.0012], ["Te", 0.1497, 0.9977, 0.1388], ["Mo", 0.6496, 0.6645, 0.069], ["Te", 0.3156, 0.3299, 0.9999], ["Te", 0.3176, 0.3324, 0.1388], ["Mo", 0.8164, 0.996, 0.0698], ["Te", 0.4823, 0.6645, 0.9997], ["Te", 0.4802, 0.667, 0.1356], ["Mo", 0.65, 0.1646, 0.0702], ["Te", 0.3135, 0.8308, 0.9992], ["Te", 0.3173, 0.8322, 0.1392], ["Mo", 0.8178, 0.4944, 0.0694], ["Te", 0.483, 0.163, 0.0006], ["Te", 0.4822, 0.1639, 0.1387], ["Mo", 0.9812, 0.8314, 0.0704], ["Te", 0.6506, 0.4961, 0.0008], ["Te", 0.6509, 0.4953, 0.1365], ["Mo", 0.9821, 0.3296, 0.0704], ["Te", 0.6511, 0.9993, 0.0004], ["Te", 0.6482, 0.9959, 0.138], ["O", 0.1435, 0.4118, 0.454], ["O", 0.1716, 0.1515, 0.7799], ["O", 0.5328, 0.2131, 0.3236], ["O", 0.4932, 0.5043, 0.3684], ["O", 0.6579, 0.4342, 0.3745], ["O", 0.1119, 0.7454, 0.7638], ["Nb", 0.5256, 0.3313, 0.8228], ["O", 0.7893, 0.8686, 0.5475], ["O", 0.9014, 0.6472, 0.8246], ["O", 0.1592, 0.335, 0.8328], ["O", 0.3356, 0.9883, 0.3599], ["Nb", 0.0819, 0.3164, 0.513], ["O", 0.0428, 0.4332, 0.8869], ["O", 0.9768, 0.9681, 0.4771], ["O", 0.2337, 0.0505, 0.6921], ["Si", 0.3616, 0.5004, 0.7137], ["Nb", 0.2095, 0.6769, 0.7568], ["O", 0.6484, 0.8485, 0.632], ["Si", 0.8078, 0.5522, 0.5446], ["O", 0.2515, 0.6256, 0.3753], ["O", 0.9401, 0.0697, 0.7434], ["O", 0.8864, 0.5129, 0.5834], ["O", 0.7262, 0.6641, 0.4112], ["O", 0.2565, 0.3716, 0.7392], ["O", 0.7099, 0.2164, 0.5979], ["O", 0.9553, 0.3507, 0.5439], ["O", 0.9755, 0.8122, 0.2946], ["O", 0.7785, 0.7108, 0.7399], ["O", 0.5369, 0.7192, 0.3], ["O", 0.398, 0.2509, 0.5053], ["O", 0.6013, 0.6232, 0.2164], ["Nb", 0.3254, 0.8014, 0.6327], ["O", 0.3282, 0.7783, 0.7006], ["O", 0.5674, 0.083, 0.3932], ["O", 0.7563, 0.3169, 0.6996], ["O", 0.3006, 0.2234, 0.3207], ["Si", 0.859, 0.138, 0.735], ["Si", 0.622, 0.3628, 0.3164], ["O", 0.4673, 0.4589, 0.6046], ["O", 0.1738, 0.7614, 0.4232], ["O", 0.1867, 0.4696, 0.5667], ["Nb", 0.9595, 0.529, 0.863], ["O", 0.4918, 0.4993, 0.7055], ["O", 0.3276, 0.7558, 0.8103], ["Nb", 0.6199, 0.8314, 0.5643], ["O", 0.3017, 0.1897, 0.6065], ["O", 0.3236, 0.5247, 0.6567], ["Nb", 0.5687, 0.0623, 0.5725], ["Si", 0.7397, 0.9498, 0.4005], ["O", 0.9421, 0.174, 0.4831], ["O", 0.029, 0.8796, 0.3908], ["O", 0.0398, 0.8146, 0.4868], ["O", 0.2631, 0.911, 0.6194], ["O", 0.7616, 0.066, 0.5561], ["O", 0.788, 0.0978, 0.3875], ["O", 0.8361, 0.4811, 0.9057], ["O", 0.5797, 0.3228, 0.7551], ["O", 0.1475, 0.7595, 0.3101], ["Nb", 0.4917, 0.418, 0.5255], ["Si", 0.0738, 0.9349, 0.4466], ["O", 0.8195, 0.1227, 0.6732], ["O", 0.5375, 0.9158, 0.5329], ["O", 0.8541, 0.5605, 0.4859], ["O", 0.8058, 0.9216, 0.8258], ["O", 0.4485, 0.1026, 0.5662], ["O", 0.597, 0.8626, 0.3813], ["Nb", 0.0302, 0.6465, 0.4618], ["Si", 0.3313, 0.1935, 0.4491], ["O", 0.9057, 0.9059, 0.6708], ["Si", 0.6955, 0.9245, 0.7925], ["O", 0.9937, 0.188, 0.5871], ["O", 0.0953, 0.6869, 0.886], ["O", 0.5663, 0.8581, 0.8258], ["O", 0.442, 0.1933, 0.4163], ["O", 0.4964, 0.9598, 0.6293], ["O", 0.8946, 0.5735, 0.7169], ["O", 0.5047, 0.1737, 0.6751], ["O", 0.91, 0.6283, 0.3778], ["Nb", 0.2631, 0.8075, 0.3566], ["Si", 0.4645, 0.1169, 0.371], ["O", 0.5515, 0.6295, 0.8341], ["O", 0.4078, 0.8285, 0.3219], ["Nb", 0.8619, 0.218, 0.6132], ["Nb", 0.9335, 0.8633, 0.5371], ["O", 0.1625, 0.6567, 0.6176], ["Nb", 0.3657, 0.5511, 0.5844], ["O", 0.7393, 0.9507, 0.4638], ["Nb", 0.9253, 0.7048, 0.7608], ["Nb", 0.4372, 0.6845, 0.8217], ["O", 0.6242, 0.4127, 0.6599], ["O", 0.3809, 0.6125, 0.7534], ["O", 0.6761, 0.6482, 0.644], ["O", 0.8594, 0.6981, 0.561], ["O", 0.6681, 0.8491, 0.7378], ["O", 0.1106, 0.163, 0.6664], ["O", 0.7156, 0.1521, 0.4739], ["O", 0.7798, 0.309, 0.3963], ["O", 0.3673, 0.4633, 0.5218], ["Si", 0.6098, 0.522, 0.4034], ["O", 0.0919, 0.5421, 0.7111], ["Si", 0.5687, 0.5049, 0.6534], ["Si", 0.239, 0.2999, 0.7939], ["O", 0.9659, 0.3812, 0.6408], ["Si", 0.5462, 0.8446, 0.3222], ["O", 0.5599, 0.4745, 0.461], ["O", 0.8817, 0.4323, 0.7988], ["O", 0.2145, 0.0511, 0.4545], ["O", 0.5435, 0.6615, 0.5506], ["Nb", 0.3179, 0.3534, 0.3514], ["O", 0.5015, 0.2021, 0.8563], ["Nb", 0.5651, 0.5864, 0.2794], ["O", 0.1322, 0.5312, 0.8033], ["Si", 0.6203, 0.3065, 0.6982], ["O", 0.163, 0.3563, 0.352], ["O", 0.6581, 0.4645, 0.5517], ["Si", 0.7115, 0.1631, 0.4111], ["O", 0.8268, 0.9008, 0.3746], ["O", 0.6463, 0.9702, 0.2914], ["O", 0.1769, 0.241, 0.5334], ["O", 0.0906, 0.612, 0.5191], ["Nb", 0.8554, 0.763, 0.3616], ["O", 0.3971, 0.72, 0.5896], ["O", 0.945, 0.2855, 0.744], ["Nb", 0.0753, 0.0441, 0.7263], ["O", 0.0577, 0.9732, 0.5831], ["Si", 0.1614, 0.4633, 0.8508], ["Nb", 0.9225, 0.4277, 0.7312], ["O", 0.0062, 0.4573, 0.3312], ["O", 0.5674, 0.4247, 0.2793], ["O", 0.7405, 0.6769, 0.31], ["Nb", 0.3481, 0.0855, 0.6408], ["O", 0.3083, 0.5652, 0.8671], ["O", 0.3692, 0.4642, 0.2829], ["O", 0.6427, 0.4801, 0.8579], ["Nb", 0.7462, 0.7977, 0.6873], ["O", 0.3748, 0.3399, 0.818], ["Nb", 0.1256, 0.4706, 0.3845], ["O", 0.2965, 0.2905, 0.4223], ["O", 0.0241, 0.8915, 0.7549], ["O", 0.7669, 0.4028, 0.3007], ["Nb", 0.1256, 0.1456, 0.5977], ["O", 0.999, 0.4998, 0.4238], ["Nb", 0.8702, 0.4629, 0.3597], ["Nb", 0.038, 0.5101, 0.5858], ["O", 0.7404, 0.0685, 0.7739], ["Si", 0.7933, 0.0843, 0.4948], ["H", 0.6426, 0.9717, 0.2546], ["H", 0.9314, 0.7703, 0.2635], ["H", 0.3331, 0.4144, 0.2522], ["H", 0.0514, 0.8006, 0.2983], ["H", 0.5996, 0.5889, 0.8454], ["H", 0.7091, 0.4868, 0.8814], ["H", 0.1655, 0.7501, 0.8666], ["H", 0.7792, 0.8659, 0.8549]]}, "definitions": "The barrier for holes is the channel's valence edge less the insulator's, and that for electrons is the insulator's conduction edge less the channel's. By our own rule, the glass's valence edge passes over one filled level for every 20 anions, which in oxides usually puts it 0.2 to 0.7 eV under the highest, and with nitrogen can put it further. Its conduction edge passes over up to as many empty levels that are spread over fewer than ten atoms.", "notes_on_the_results": {"caveats": ["The barriers rest on the dipoles of the film's faces, which the potential and the assumed amount of hydrogen set, and the standard errors leave that out. The potential feels no long-range field, and nothing keeps a film unpolarised. So a stack's barriers are for the film's middle, between faces whose own can differ by up to 1 eV in the stacks that count. An insulator that is grown on a sheet may meet it quite differently, and its screening of the sheet's gap isn't included."], "why_null": "Most of this design's stacks have no gap, so charge can cross their interfaces and pin the line-up. The mean barriers are left null, as are those of each stack with no gap."}, "run_times": ["r²SCAN and HSE06 on the channel in our DFT code, 2 runs (3 to 12 atoms): 17 to 235 s each on 16 vCPUs (AMD EPYC, Intel Xeon).", "melt and quench of the film with PET-MAD, 16 runs (154 atoms): 963 to 2,609 s each on 4 vCPUs (AMD EPYC, Intel Xeon).", "relaxation of the sheet on the film with PET-MAD and D3, 16 runs (190 atoms): 459 to 737 s each on 4 vCPUs (AMD EPYC).", "r²SCAN+rVV10 relaxation of the stack in our DFT code, 16 runs (190 atoms): 121 to 253 s each on 16 vCPUs (AMD EPYC, Intel Xeon).", "melt, quench and vibrations of the glass with PET-MAD, on its energy's gradient, 6 runs (99 atoms): 3,130 to 3,443 s each on 4 vCPUs (AMD EPYC).", "r²SCAN relaxation of the glass in our DFT code, 6 runs (99 atoms): 164 to 548 s each on 16 vCPUs (AMD EPYC, Intel Xeon).", "levels of the glass in our DFT code, once with HSE06 and twice with dielectric-dependent PBE0, 6 runs (99 atoms): 202 to 544 s each on 16 vCPUs (AMD EPYC, Intel Xeon)."]}